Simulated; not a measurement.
{"formula": "CsCaSb", "space_group": "P4/nmm", "property": "band gap", "method": {"name": "HSE06, without phonons or spin–orbit coupling, but for the values that name the coupling", "program": "dft", "known_error": "In our tests on 150 semiconductors to which it gave 1 to 4 eV, HSE06 missed the measured gap by 0.3 eV on average, and was up to about 1 eV too narrow in ionic ones."}, "notes": ["HSE06's band edges were sought on its k-mesh, at points where the ground state's bands lie at or near their edges, and where its own levels pointed to a narrower gap. So a place that symmetry doesn't fix is usually taken from those bands, and is only rough.", "The change that spin–orbit coupling makes to the gap is from HSE06 made self-consistent with it.", "In our tests on 16 gaps under 4 eV, HSE06 with the coupling was 0.2 eV narrower than measured on average, and it can be 1 eV narrower in an ionic crystal.", "Coordinates of k are in the reciprocal axes of the conventional cell."], "structure": {"origin_choice": 2, "cell": {"a": 5.408, "c": 8.736}, "sites": [["Cs", "2c", 0.25, 0.25, 0.3666], ["Ca", "2a", 0.75, 0.25, 0], ["Sb", "2c", 0.25, 0.25, 0.8128]], "relaxed_in": "r²SCAN+rVV10", "starting_structure": "a calculated one, made by putting other elements into a structure from the Materials Project or the Crystallography Open Database and relaxing it with the learned potential PET-OMat"}, "values": {"band_gap_eV": 2.35, "gap_type": "indirect", "valence_top_at": "near k = (0.24, 0.24, 0)", "conduction_bottom_at": "Γ", "least_direct_gap_eV": 2.52, "least_direct_gap_at": "Γ", "band_gap_with_spin_orbit_eV": 2.25, "least_direct_gap_with_spin_orbit_eV": 2.36}, "ground_state": {"method": "r²SCAN+rVV10", "program": "dft", "energy_above_hull_meV_per_atom": 0, "band_gap_eV": 2.03, "band_gap_with_spin_orbit_eV": 1.95, "magnetic_order": "none"}, "run_times": {"this_property": ["HSE06 single point with band energies, 2 runs (6 atoms): 4 s (18 k-points, bands at 1 k-point) and 9 s (75 k-points, bands at 8 k-points) on 16 vCPUs (AMD EPYC).", "HSE06+SOC single point with band energies (6 atoms, 18 k-points, bands at 1 k-point): 20 s on 16 vCPUs (AMD EPYC).", "Together these used 8.8 vCPU-minutes."]}}